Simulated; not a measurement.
{"film": "ZrAl3", "face": "D0₂₃-ZrAl₃(110)", "precursor": "ZrCpCl3", "co_reactants": ["Al(C2H5)3"], "abbreviations": {"CpH": "cyclopentadiene, C5H6", "Cp": "cyclopentadienyl, C5H5"}, "about": "A calculated cycle of thermal atomic layer deposition (ALD), in growth on one face of the film itself, so it says nothing of nucleation on another material. Its values are calculated, and use a measurement only where they say so. The precursor and the process may never have been tried, and volatility wasn't calculated. * marks an adsorbed species, (g) a gas and (s) a solid. Formulas show which atoms are joined, and no multiple bonds.", "caveat": "In rev-vdW-DF2's tests of this slab with Cl, CO and an adatom, a finer k-mesh than the energies' moved an energy of adsorption by up to 0.03 eV (1.9%), a wider cell (where the site was the same) by 0.01 eV (0.7%), and more held layers by 0.05 eV (3.6%), where the percentages are of those energies' mean size. The film is taken to be this form of the crystal, though it may grow in another, or be amorphous.", "series": ["Thermal ALD on D0₂₃-ZrAl₃(110) with Al(C2H5)3, in which the metal's precursor changes", "Thermal ALD on D0₂₃-ZrAl₃(110) from ZrCpCl3, in which the co-reactant changes", "Thermal ALD from ZrCpCl3 and Al(C2H5)3, in which the film or its face changes"], "conditions": "ZrCpCl3 at 10 Pa for 2 s, then Al(C2H5)3 at 100 Pa for 10 s, each followed by 5 s in vacuum. Single Al(C2H5)3 units are in equilibrium with larger molecules, which are taken to land as such units with no barrier.", "method": {"slab": "The slab was cut from the crystal at rev-vdW-DF2's lattice (a = 4.007, c = 17.296 Å), and is 8.6 Å thick, with its lowest 57% of atoms held and Al outermost. In rev-vdW-DF2 it had the lowest surface energy of 26 endings of 5 low-index faces that aren't polar, each in its smallest cell, at chemical potentials midway between those of the film's equilibria with its two neighbouring solids.", "dft": "Plane-wave PAW DFT in our DFT code. Each adsorbed fragment and each step was calculated alone on a slab about 11 to 14 Å wide. Learned potentials proposed poses and paths, and rev-vdW-DF2 gave the structures and the adsorbates' harmonic vibrations. r²SCAN+rVV10, optB88-vdW and RPBE are single points on those. optB88-vdW is close kin to rev-vdW-DF2, so their agreement shows little. RPBE has no dispersion, and can leave a molecule unbound on those structures, which acts as a false barrier to its landing, so its kinetics means little for bulky precursors.", "network": "The steps were listed by rule: the loss of each ligand, the scissions of small fragments, chosen transfers of H and of ligands, and the ways to volatile products. A step outside that list may be faster. A metal complex or silane that any of our cycles doses is taken only in the pose in which it lands, even where a step makes it on the face. Some have a form that is lower by 0.2 to about 2 eV, so such a step can be far too slow. A larger ligand breaks down only by the one or two routes that a rough search with the learned potential PET-MAD found easiest, and takes H in one order. That choice matters: for one Ru precursor, adding other cycles' carbon fragments cut the growth 7 to 600 times, and the precursor's own deposition thousands of times. The co-reactant by itself runs on all this cycle's steps, which depend on the precursor's ligands, so its own deposit, and whether growth counts as self-limited, can differ greatly between cycles on one face.", "rates": "Harmonic transition-state theory, on the adsorbates' own modes less a saddle's lowest, with those under 50 cm⁻¹ raised to that, and ideal gases with their full entropy. There's no tunnelling, and equivalent paths count once. Diffusion and a molecule's landing in its adsorbed state are assumed to have no barrier. An atom joins or leaves a solid, with no barrier, as a bare adatom. On a flat face a lone one usually lies well above the solid, so the last ligand may leave more easily at a real step or island. A metal atom can also do so with one of the face's O, as at a kink, and in a further run with one halogen. Either can give etching, which may or may not be real. Where DFT's layers of a compound film's own elements, or of Al or Zn, gather into islands, atoms also pass straight between those and the solids, which can speed etching as well as growth, though a step's values are a lone adatom's. Other atoms first have to leave theirs.", "simulation": "Our own mean-field rate equations, with 15 sites a nm² and nothing fitted to measurements, ran from the clean face for up to 100 cycles. Residues can go on building up for thousands, so even a growth that isn't marked as still changing may later fall, or stop. By-products never return, one with a metal, Si or B but no C or H leaves no faster than its vapour pressure in that functional allows (where it isn't also a reactant, and the calculated solids and 100 Pa of O2 can make it up; RPBE's is often many powers of ten above the others', and can give false etching), and the face keeps its structure. In a cycle, residues stay on top and block the face, and a solid that their chemical potentials favour is only noted. The precursor was also run by itself, on the steps that all its cycles on this face share, and once more with its metal's carbides, nitrides, oxides and phosphides free to grow and one atomic layer of the film within reach. Any carbon of its own can also become graphite, with no barrier, in a third such run, and in no other. In those three its own O, and its N except on a nitride, are crowded as its other fragments are. No other solid has a surface of its own, so the model can miss the growth of an oxide that ends a real window. The cycles ended sooner only where they repeated exactly, or were very slow to integrate. Any others are marked as still changing if their deposit varied by over 5% plus 0.005 atoms a nm² in the last 30, unless they swing. A swing's mean can depend on the time steps. The metal and each calculated compound of the film's two elements can grow, with no barrier to nucleation or to mixing, though a bare metal atom reaches a compound only through its pure solid, and one atomic layer of the earlier film can react in each cycle, or in the whole of a reactant's run by itself. Many windows rest on that depth. Bare foreign adatoms that are under 1e-20 a site name no solid, unless the face also holds islands of them, or bare carbon chains.", "crowding": "A fragment's binding weakens as in DFT's layers of it, or of one with the same two or more atoms other than H, and steeply beyond the densest, which a small cell can make too sharp for a large ligand. Any other, and NH3, is raised by the layer's spreading pressure times its van der Waals footprint, and if it's volatile by at most its binding. Any attraction in DFT's layers is left out, unless single atoms gather into islands. A gas with a calculated vapour pressure counts as volatile above 1e-4 Pa, a sharp switch that can itself start or stop the growth. Only this cycle's own layers lend their curves, so another cycle on this face may crowd the same fragment differently. A molecule that may lie on top of the layer takes almost no room, so one that evaporates slowly can pile up past a layer. A metal complex's saddle is raised as its reactants are, and any other by the mean of its two sides. There are no hydrogen bonds between unlike species, so NH3 and H2O are hindered too much. In 5678 of our rev-vdW-DF2 calculations of a fragment or a saddle in a layer of another, made after this rule was chosen, the mean rise was 0.52 eV, and 0.80 eV by this rule, whose mean error was 0.50 eV (77% of the rises' mean size). 40% of those layers were of O, CO, Cl or F, and 75% on pure metals. A full layer can jam, since a step's products need their whole size in it, which can give a false lack of growth. Growth can be very sensitive to those sizes: making one residue 7% smaller cut one cycle's a hundredfold, and giving fragments that differ only in H their own sizes, in place of one, moved some onsets by over 200 K, in several functionals alike. The model also assumes that H crowds only H, that bare metal atoms crowd only each other, that a co-reactant's own O, N, halogen, Si, B, Al or Zn species crowd only each other (but for O beside a halide or oxide precursor), and that all the rest crowd each other. In DFT's layers those groups do crowd each other. The assumption stands in for a real layer's defects and for reactions on top of it, so the groups' amounts can add up to more than a real face holds. One further run has a single group. Where a layer was calculated in two cells, and its lone fragment binds more strongly in the wider one than in the narrower, that gain is left out, as is any smaller repulsion."}, "checks_against_measurements": ["This model missed our pass mark against published processes (70% of each outcome right, and temperatures within 50 K, better than guessing their median and 75% in order). So did an earlier version, whose cases guided its changes. It ran at its own doses, on flat faces, and is fitted to no case, but wasn't built blind to any. Growth counted, self-limited or not, at any temperature that the paper tried, unless one foreign solid stayed favoured. The figures are rev-vdW-DF2's. Its new cases are too few for a pass. Of 6 processes that grew the metal, it grew it in 3, but all of those are just old cases with one more dose. In 6 that grew an oxide or a nitride, it grew no metal, but nothing else either. For 7 precursors, its temperatures of decomposition were a mean 219 K from the published ones (42% of the absolute temperature; +162 K with its sign), or 120 K (23%; +40 K) if their carbon can become graphite, against 85 K for guessing their median. Many of the published ones are only upper bounds, and one is disputed. On the old cases, which are no test of the changes, it grew the metal in 19 of the 24 that did (RPBE in 4, and rev-vdW-DF2 in 2 if every adsorbate crowds every other), and wrongly in 3 of the 11 that didn't. It was off by 78 K (16%; +58 K) in 18 lowest reported temperatures of growth, against 47 K for guessing, and by 267 K (50%; +255 K) in 8 of decomposition, or 126 K (24%; +37 K) with graphite, against 86 K. Temperatures outside 50 to 650 °C count as those ends, and without graphite 9 of the 15 precursors didn't decompose below 650 °C. Most of the processes that grew the metal burn the ligands of Ru, Rh or Ir, and none confirms the model's growth from a chloride, or of a silicide or an aluminide.", "The model also missed our pass mark on published processes for Co, Cu, Ni, Pt, W and four nitrides, with no silicide or aluminide among them. They were listed beforehand, but the model was then changed after runs on closely related cycles, and a few weren't calculated. In rev-vdW-DF2 it grew the metal in 13 of 15 that did (7 if every adsorbate crowds every other, and 4 in RPBE), though two of those were only a Cu precursor's own decomposition. The count stayed at 13 until more of nitrogen's steps were added, which made it 14, but that came after these results had been seen, so the gain is no test. It grew the metal in just 2 of 12 more that had been set aside as poorer tests. It grew a conducting nitride in 2 of 10 that did, and only from 450 °C. Of 28 that gave an oxide, another nitride or nothing, it wrongly grew the conductor in 11 (4 with that crowding), and nothing in 14. With O₂ or O₃ as the only co-reactant, all 12 processes of Co, Cu, Ni and W really gave oxides, but it gave the metal in 7. It was off by a mean 122 K (23% of the absolute temperature; +89 K with its sign) in 11 lowest reported temperatures of growth, most of all on the nitrides, against 79 K for guessing their median. In 11 temperatures of decomposition, many only bounds and none on Cu or Ni, it was off by 264 K (51%; +264 K), or 135 K (26%; +84 K) with graphite, against 66 K. Those figures count as 650 °C the 2 that didn't grow below that, and the 7 that didn't decompose (1 with graphite).", "Against the tabulated enthalpies of 26 whole reactions of 12 precursors (halides, carbonyls and RuO₄), for each molecule of precursor, the mean absolute error was 1.57 eV (47% of the mean size) in rev-vdW-DF2, 1.59 (47%) in r²SCAN+rVV10, 1.94 (57%) in optB88-vdW and 1.76 (52%) in RPBE. Every one was too far uphill in every method, so the methods' spread doesn't show this error. VASP repeated three of them in all but RPBE, and was a further 0.05 to 0.36 eV uphill (2% to 13% of the error). In rev-vdW-DF2, 93 differences between them of over 0.3 eV (5.1 on average) were 15% off, and 95% had the right sign. So rev-vdW-DF2 missed our pass mark (0.5 eV and 15%). For 3 that burn two precursors' ligands, the mean absolute error was 5.53 eV (8.9% of the mean size) in rev-vdW-DF2, 4.46 (7.1%) in r²SCAN+rVV10, 5.67 (9.1%) in optB88-vdW and 4.88 (7.8%) in RPBE. So rev-vdW-DF2 missed our pass mark (the same).", "Against 15 barriers of small molecules on Ru, Rh, Ir and NiAl, derived from measurements (three are those of functionals that match molecular beams, one of them RPBE), the mean absolute error was 0.41 eV (46% of the mean size) in rev-vdW-DF2, 0.50 (55%) in r²SCAN+rVV10, 0.35 (39%) in optB88-vdW and 0.16 (18%) in RPBE. On average rev-vdW-DF2 put the 7 from the gas 0.56 eV (77%) too low, the 5 splittings on the surface 0.29 eV (31%) too low and the 3 recombinations 0.28 eV (22%) too high. In rev-vdW-DF2, 29 differences between them of over 0.2 eV (0.87 on average) were 58% off, and 86% had the right sign. So rev-vdW-DF2 missed our pass mark (0.2 eV and 25%, with differences under 50% off and 85% right in sign). RPBE met it. Trends between faces are barely tested. No measured case had a halogen, a precursor or a large ligand, or was on Mo or a silicide.", "Against 9 binding energies of H, O and small molecules on Ru, Rh and Ir, derived from measurements, the mean absolute error was 0.33 eV (29% of the mean size) in rev-vdW-DF2, 0.49 (43%) in r²SCAN+rVV10, 0.33 (29%) in optB88-vdW and 0.29 (25%) in RPBE. In rev-vdW-DF2, all of them were too strong. RPBE's error is mostly that of NH₃ and two alkanes, which it binds too weakly or not at all. In rev-vdW-DF2, 7 differences between them of over 0.2 eV (0.61 on average) were 25% off, and 100% had the right sign. So rev-vdW-DF2 missed our pass mark (0.2 eV and 25%, with differences under 50% off and 85% right in sign). Trends between faces are barely tested. No measured case had a halogen, a precursor or a large ligand, or was on Mo or a compound."], "this_network": {"fragments": 65, "steps": {"with a saddle": 83, "with no saddle on their lowest proposed path": 6, "with an estimated top": 6, "dropped, since a fragment of theirs falls apart by itself": 2}, "layers": 13}, "how_steps_are_given": "Each functional's list is the reaction energy and the barrier (electronic, in eV), and log10 of the rate constant per second at 200, 300 and 400 °C. All are for the bare face, and count from reactants that lie apart, so crowding changes them. A rate is the constant times each reactant's coverage, and a landing's is for one site at its dose's pressure. The bonds and the prefactor are rev-vdW-DF2's, and the prefactor goes with the electronic barrier at 300 °C. The lists of fastest steps rank only scissions, chosen transfers and desorption, and not additions or most other reverse steps, which may be faster.", "cycle": {"simulation": "rev-vdW-DF2's at 400 °C", "outcome": "the cycles deposit an excess of the co-reactant's metal, with solid C favoured; the co-reactant by itself, from the clean face, goes on depositing its own metal", "route": "A closed route for one unit of film, which doesn't run at any useful rate. It's pieced together from the commonest steps in any of that simulation's cycles, with a preference for taking up a co-reactant and for ordinary by-products.", "net": {"reaction": "ZrCpCl3(g) + 7 Al(C2H5)3(g) → ZrAl3(s) + Al(C2H5)2Cp(g) + 3 AlCl(g) + 19 C2H4(g) + 19/2 H2(g)", "electronic energy, and free energy at 200, 300 and 400 °C with each gas at 1 bar, in eV": {"rev-vdW-DF2": [21.31, 3.39, 0.24, -2.89], "r²SCAN+rVV10": [24.61, 6.69, 3.54, 0.42], "optB88-vdW": [21.51, 3.59, 0.44, -2.69], "RPBE": [18.98, 1.07, -2.09, -5.21]}, "agreement": "The functionals disagree on the sign at 300 °C, where they differ by up to 5.63 eV, or 357% of its mean size."}, "doses": [{"dose": "ZrCpCl3", "sum": "ZrCpCl3(g) + 3 Al* → Zr(Cp)* + 3 AlCl(g)", "steps": [{"step": "ZrCpCl3(g) → ZrCpCl3*", "rev-vdW-DF2": [-1.64, 0.0, 3.7, 3.7, 3.6], "r²SCAN+rVV10": [-1.73, 0.0, 3.7, 3.7, 3.6], "optB88-vdW": [-1.66, 0.0, 3.7, 3.7, 3.6], "RPBE": [-0.15, 0.0, -0.9, -0.9, -0.9]}, {"step": "ZrCpCl3* → ZrCpCl2* + Cl*", "rev-vdW-DF2": [-0.51, 0.1, 11.6, 11.8, 11.9], "r²SCAN+rVV10": [-0.52, 0.12, 11.4, 11.6, 11.7], "optB88-vdW": [-0.47, 0.11, 11.5, 11.7, 11.9], "RPBE": [-0.65, 0.07, 11.9, 12.1, 12.2], "bonds_at_the_saddle": "Zr–Cl 3.22 Å", "log10_prefactor": 12.7}, {"step": "ZrCpCl2* → ZrCpCl* + Cl*", "rev-vdW-DF2": [-0.2, 0.39, 8.8, 9.5, 10.0], "r²SCAN+rVV10": [-0.21, 0.45, 8.1, 8.9, 9.5], "optB88-vdW": [-0.17, 0.39, 8.7, 9.4, 9.9], "RPBE": [-0.31, 0.36, 9.1, 9.8, 10.2], "bonds_at_the_saddle": "Zr–Cl 3.45 Å", "log10_prefactor": 12.9}, {"step": "ZrCpCl* → Zr(Cp)* + Cl*", "rev-vdW-DF2": [-0.09, 0.53, 7.4, 8.4, 9.1], "r²SCAN+rVV10": [-0.06, 0.61, 6.6, 7.7, 8.5], "optB88-vdW": [-0.09, 0.52, 7.5, 8.5, 9.2], "RPBE": [-0.23, 0.46, 8.2, 9.0, 9.6], "bonds_at_the_saddle": "Zr–Cl 3.46 Å", "log10_prefactor": 13.0}, {"step": "Al* + Cl* → AlCl*", "times": "3", "rev-vdW-DF2": [0.34, 0.62, 6.2, 7.3, 8.1], "r²SCAN+rVV10": [0.29, 0.7, 5.2, 6.5, 7.5], "optB88-vdW": [0.33, 0.59, 6.4, 7.5, 8.3], "RPBE": [0.24, 0.61, 6.2, 7.4, 8.2], "bonds_at_the_saddle": "Al–Cl 2.81 Å", "log10_prefactor": 12.7}, {"step": "AlCl* → AlCl(g)", "times": "3", "rev-vdW-DF2": [1.86, 1.86, -3.5, -0.2, 2.0], "r²SCAN+rVV10": [2.34, 2.34, -8.6, -4.4, -1.5], "optB88-vdW": [1.77, 1.77, -2.5, 0.6, 2.8], "RPBE": [1.62, 1.62, -0.9, 1.9, 3.9], "log10_prefactor": 16.1}]}, {"dose": "Al(C2H5)3", "sum": "7 Al(C2H5)3(g) + Zr(Cp)* → ZrAl3(s) + Al(C2H5)2Cp(g) + 3 Al* + 19 C2H4(g) + 19/2 H2(g)", "steps": [{"step": "Al(C2H5)3(g) → Al(C2H5)3*", "times": "7", "rev-vdW-DF2": [-1.38, 0.0, 4.9, 4.8, 4.8], "r²SCAN+rVV10": [-1.54, 0.0, 4.9, 4.8, 4.8], "optB88-vdW": [-1.34, 0.0, 4.9, 4.8, 4.8], "RPBE": [-0.04, 0.0, -1.2, -1.1, -1.0]}, {"step": "Al(C2H5)3* → Al(C2H5)* + 2 C2H5*, with no saddle by assumption", "times": "7", "note": "Many starts of Al(C2H5)3* fell apart as they relaxed on the learned potential PET-MAD, so the simulation lets it split and rejoin with no saddle, beside any path that has one. DFT didn't test that.", "reaction_energy_eV": {"rev-vdW-DF2": -0.28, "r²SCAN+rVV10": -0.22, "optB88-vdW": -0.3, "RPBE": -0.72}}, {"step": "Zr(Cp)* → Zr(cyclo[CCHCHCHCH])* + H*", "rev-vdW-DF2": [0.56, 1.76, -4.6, -1.7, 0.4], "r²SCAN+rVV10": [0.59, 1.84, -5.6, -2.5, -0.3], "optB88-vdW": [0.58, 1.83, -5.4, -2.3, -0.1], "RPBE": [0.76, 1.98, -7.0, -3.6, -1.2], "bonds_at_the_saddle": "C–H 1.61 Å", "log10_prefactor": 13.8}, {"step": "Zr(cyclo[CCHCHCHCH])* → Zr* + cyclo[CCHCHCHCH]*", "rev-vdW-DF2": [1.69, 2.29, -10.9, -6.7, -3.7], "r²SCAN+rVV10": [1.77, 2.48, -12.9, -8.3, -5.1], "optB88-vdW": [1.63, 2.25, -10.5, -6.3, -3.4], "RPBE": [1.57, 2.3, -10.9, -6.7, -3.8], "bonds_at_the_saddle": "Zr–C 3.70 Å", "log10_prefactor": 13.5}, {"step": "Al(C2H5)* → Al* + C2H5*", "times": "7", "rev-vdW-DF2": [0.11, 0.77, 4.6, 6.0, 7.0], "r²SCAN+rVV10": [0.21, 0.85, 3.7, 5.2, 6.3], "optB88-vdW": [0.09, 0.79, 4.4, 5.8, 6.8], "RPBE": [0.19, 0.9, 3.2, 4.8, 6.0], "bonds_at_the_saddle": "Al–C 2.36 Å", "log10_prefactor": 12.8}, {"step": "C2H5* → C2H4* + H*", "times": "19", "rev-vdW-DF2": [0.09, 1.21, 1.1, 3.1, 4.6], "r²SCAN+rVV10": [0.12, 1.26, 0.6, 2.7, 4.2], "optB88-vdW": [0.08, 1.28, 0.4, 2.6, 4.1], "RPBE": [0.23, 1.35, -0.3, 1.9, 3.5], "bonds_at_the_saddle": "C–H 1.65 Å", "log10_prefactor": 13.8}, {"step": "cyclo[CCHCHCHCH]* + H* → (Cp)*", "rev-vdW-DF2": [-0.28, 0.95, 3.2, 4.9, 6.1], "r²SCAN+rVV10": [-0.3, 0.99, 2.8, 4.5, 5.8], "optB88-vdW": [-0.25, 1.07, 1.9, 3.8, 5.2], "RPBE": [-0.3, 1.12, 1.4, 3.4, 4.9], "bonds_at_the_saddle": "C–H 1.67 Å", "log10_prefactor": 13.2}, {"step": "Al* + (Cp)* → Al(Cp)*", "rev-vdW-DF2": [0.04, 0.65, 5.8, 7.0, 7.8], "r²SCAN+rVV10": [-0.01, 0.72, 5.1, 6.4, 7.3], "optB88-vdW": [0.07, 0.67, 5.6, 6.8, 7.7], "RPBE": [-0.08, 0.67, 5.6, 6.8, 7.7], "bonds_at_the_saddle": "Al–C 2.47 Å", "log10_prefactor": 12.7}, {"step": "Al(Cp)* + C2H5* → Al(C2H5)(Cp)*", "note": "Its lowest proposed path had no saddle. Any further barrier is the height of a pose on that path over the lowest one.", "rev-vdW-DF2": [0.11, 0.11, 11.0, 11.2, 11.2], "r²SCAN+rVV10": [0.15, 0.15, 10.4, 10.7, 10.8], "optB88-vdW": [0.08, 0.08, 11.2, 11.3, 11.4], "RPBE": [0.37, 0.37, 8.4, 9.0, 9.4], "log10_prefactor": 12.1}, {"step": "Al(C2H5)(Cp)* + C2H5* → Al(C2H5)2(Cp)*", "note": "Its lowest proposed path had no saddle. Any further barrier is the height of a pose on that path over the lowest one.", "rev-vdW-DF2": [0.24, 0.24, 9.4, 9.9, 10.3], "r²SCAN+rVV10": [0.16, 0.16, 10.2, 10.6, 10.9], "optB88-vdW": [0.26, 0.26, 9.1, 9.7, 10.1], "RPBE": [0.57, 0.57, 5.8, 7.0, 7.8], "log10_prefactor": 12.0}, {"step": "Al(C2H5)2(Cp)* → Al(C2H5)2Cp(g)", "rev-vdW-DF2": [1.45, 1.45, 4.0, 6.6, 8.4], "r²SCAN+rVV10": [1.55, 1.55, 2.9, 5.7, 7.6], "optB88-vdW": [1.41, 1.41, 4.4, 6.9, 8.7], "RPBE": [-0.16, 0.0, 13.0, 13.1, 13.1], "log10_prefactor": 19.3}, {"step": "C2H4* → C2H4(g)", "times": "19", "rev-vdW-DF2": [1.03, 1.03, 6.1, 7.9, 9.1], "r²SCAN+rVV10": [1.08, 1.08, 5.6, 7.5, 8.8], "optB88-vdW": [1.08, 1.08, 5.6, 7.5, 8.8], "RPBE": [0.55, 0.55, 11.2, 12.1, 12.8], "log10_prefactor": 17.0}, {"step": "2 H* → H2*", "times": "19/2", "note": "Its top is the highest of several saddles.", "rev-vdW-DF2": [0.5, 1.0, 2.9, 4.7, 6.0], "r²SCAN+rVV10": [0.6, 1.1, 1.8, 3.8, 5.2], "optB88-vdW": [0.48, 1.07, 2.1, 4.1, 5.5], "RPBE": [0.38, 1.03, 2.6, 4.5, 5.8], "bonds_at_the_saddle": "H–H 1.08 Å", "log10_prefactor": 13.5}, {"step": "H2* → H2(g)", "times": "19/2", "rev-vdW-DF2": [0.06, 0.06, 11.4, 11.4, 11.3], "r²SCAN+rVV10": [0.05, 0.05, 11.5, 11.4, 11.4], "optB88-vdW": [0.07, 0.07, 11.3, 11.3, 11.2], "RPBE": [-0.01, 0.0, 12.1, 11.9, 11.8], "log10_prefactor": 11.9}, {"step": "Zr* → Zr(s)", "reaction_energy_eV": {"rev-vdW-DF2": -0.55, "r²SCAN+rVV10": -0.43, "optB88-vdW": -0.56, "RPBE": -0.34}}, {"step": "1/3 Zr(s) + Al* → 1/3 ZrAl3(s)", "times": "3", "reaction_energy_eV": {"rev-vdW-DF2": -0.68, "r²SCAN+rVV10": -0.76, "optB88-vdW": -0.66, "RPBE": -0.64}}]}]}, "competing_reactions": {"fastest_steps_of_each_reactant_and_ligand": {"ZrCpCl3*": [{"step": "ZrCpCl3* → ZrCpCl2* + Cl*", "values": "as above"}, {"step": "ZrCpCl3* + Al* → ZrCpCl2* + AlCl*", "rev-vdW-DF2": [-0.16, 0.58, 6.7, 7.7, 8.5], "r²SCAN+rVV10": [-0.23, 0.67, 5.7, 7.0, 7.8], "optB88-vdW": [-0.14, 0.58, 6.7, 7.7, 8.5], "RPBE": [-0.41, 0.59, 6.6, 7.7, 8.5], "bonds_at_the_saddle": "Zr–Cl 3.39 Å, Cl–Al 2.74 Å", "log10_prefactor": 12.9}, {"step": "ZrCpCl3* + Al(C2H5)* + C2H5* → ZrCpCl2* + Al(C2H5)2Cl*", "note": "In DFT further bonds parted beyond its top. No minimum was found for Al(C2H5)2*, whose pieces stand for it.", "rev-vdW-DF2": [-0.39, 0.45, 6.9, 7.7, 8.3], "r²SCAN+rVV10": [-0.39, 0.48, 6.6, 7.5, 8.1], "optB88-vdW": [-0.37, 0.42, 7.2, 8.0, 8.5], "RPBE": [-0.22, 0.7, 4.2, 5.5, 6.4], "bonds_at_the_saddle": "Zr–Cl 3.71 Å, Al–Cl 3.00 Å", "log10_prefactor": 11.6}, {"step": "ZrCpCl3* → ZrCpCl3(g)", "rev-vdW-DF2": [1.64, 1.64, 1.7, 4.6, 6.6], "r²SCAN+rVV10": [1.73, 1.73, 0.8, 3.8, 5.9], "optB88-vdW": [1.66, 1.66, 1.5, 4.4, 6.4], "RPBE": [0.15, 0.15, 13.0, 13.1, 13.1], "log10_prefactor": 19.0}], "Al(C2H5)3*": [{"step": "Al(C2H5)3* → Al(C2H5)* + 2 C2H5*", "note": "In DFT further bonds parted beyond its top. No minimum was found for Al(C2H5)2*, whose pieces stand for it.", "rev-vdW-DF2": [-0.28, 0.05, 12.2, 12.3, 12.4], "r²SCAN+rVV10": [-0.22, 0.02, 12.6, 12.6, 12.6], "optB88-vdW": [-0.3, 0.04, 12.4, 12.4, 12.5], "RPBE": [-0.72, 0.06, 12.2, 12.3, 12.4], "bonds_at_the_saddle": "Al–C 2.21 Å", "log10_prefactor": 12.8}, {"step": "Al(C2H5)3* → Al(C2H5)3(g)", "rev-vdW-DF2": [1.38, 1.38, 4.8, 7.2, 8.9], "r²SCAN+rVV10": [1.54, 1.54, 3.1, 5.8, 7.7], "optB88-vdW": [1.34, 1.34, 5.3, 7.6, 9.2], "RPBE": [0.04, 0.04, 13.0, 13.1, 13.1], "log10_prefactor": 19.4}, {"step": "ZrCpCl3* + Al(C2H5)3* → Al(C2H5)3Cl* + ZrCpCl2*", "rev-vdW-DF2": [-0.02, 0.78, 4.8, 6.3, 7.3], "r²SCAN+rVV10": [0.06, 0.91, 3.4, 5.1, 6.3], "optB88-vdW": [-0.16, 0.66, 6.1, 7.3, 8.2], "RPBE": [-0.58, 0.75, 5.2, 6.6, 7.5], "bonds_at_the_saddle": "Zr–Cl 3.74 Å, Al–Cl 2.67 Å", "log10_prefactor": 13.1}], "(Cp)*": [{"step": "(Cp)* → cyclo[CCHCHCHCH]* + H*", "rev-vdW-DF2": [0.28, 1.22, 1.5, 3.5, 4.9], "r²SCAN+rVV10": [0.3, 1.29, 0.8, 2.9, 4.4], "optB88-vdW": [0.25, 1.32, 0.5, 2.7, 4.2], "RPBE": [0.3, 1.41, -0.5, 1.8, 3.4], "bonds_at_the_saddle": "C–H 1.67 Å", "log10_prefactor": 14.2}], "C2H5*": [{"step": "C2H5* → C2H4* + H*", "values": "as above"}, {"step": "C2H5* → CH3CH* + H*", "rev-vdW-DF2": [-0.12, 1.24, 0.8, 2.8, 4.3], "r²SCAN+rVV10": [-0.13, 1.25, 0.6, 2.7, 4.1], "optB88-vdW": [-0.12, 1.31, 0.0, 2.2, 3.7], "RPBE": [0.02, 1.38, -0.7, 1.6, 3.2], "bonds_at_the_saddle": "C–H 1.69 Å", "log10_prefactor": 13.7}, {"step": "C2H5* → CH2* + CH3*", "rev-vdW-DF2": [-0.31, 1.77, -4.9, -1.7, 0.5], "r²SCAN+rVV10": [-0.35, 1.83, -5.5, -2.2, 0.1], "optB88-vdW": [-0.35, 1.78, -5.0, -1.8, 0.5], "RPBE": [-0.27, 1.83, -5.5, -2.2, 0.1], "bonds_at_the_saddle": "C–C 2.30 Å", "log10_prefactor": 13.8}]}, "the_precursor_alone": {"about": "One dose and purge of the precursor on the clean face at 400 °C, in rev-vdW-DF2's simulation.", "gases_given_off_less_taken_up_per_nm2": {"ZrCpCl3(g)": -3.0, "H2(g)": 2.9, "ZrCl4(g)": 2.1, "AlCp(g)": 0.24, "AlCl(g)": 0.22, "C2H2(g)": 0.17, "AlCl3(g)": 0.08}, "left_on_each_nm2": {"CCHCHCC*": 0.76, "cyclo[CCCHCHCH]*": 0.72, "C*": 0.71, "Zr(cyclo[CCHCHCHCH])*": 0.54, "C2*": 0.4, "Zr(Cp)*": 0.3}, "one_of_its_routes": "ZrCpCl3(g) → 1/4 Zr(Cp)* + 3/4 ZrCl4(g) + 3/4 cyclo[CCCHCHCH]* + 3/4 H2(g)", "steps": [{"step": "ZrCpCl3(g) → ZrCpCl3*", "values": "as above"}, {"step": "ZrCpCl3* → ZrCpCl2* + Cl*", "times": "1/4", "values": "as above"}, {"step": "ZrCpCl3* → Zr(cyclo[CCHCHCHCH])Cl3* + H*", "times": "3/4", "note": "In DFT further bonds parted beyond its top.", "rev-vdW-DF2": [-0.26, 0.88, 4.7, 6.0, 7.0], "r²SCAN+rVV10": [-0.29, 0.9, 4.4, 5.8, 6.8], "optB88-vdW": [-0.23, 0.94, 4.1, 5.5, 6.6], "RPBE": [-0.05, 1.04, 3.0, 4.6, 5.8], "bonds_at_the_saddle": "C–H 1.49 Å", "log10_prefactor": 13.8}, {"step": "Zr(cyclo[CCHCHCHCH])Cl3* → ZrCl3* + cyclo[CCHCHCHCH]*", "times": "3/4", "rev-vdW-DF2": [1.02, 1.48, -1.0, 1.7, 3.6], "r²SCAN+rVV10": [1.18, 1.65, -2.8, 0.3, 2.4], "optB88-vdW": [0.98, 1.39, 0.0, 2.6, 4.4], "RPBE": [0.67, 1.13, 2.7, 4.8, 6.3], "bonds_at_the_saddle": "Zr–C 4.09 Å", "log10_prefactor": 14.7}, {"step": "ZrCpCl2* → ZrCpCl* + Cl*", "times": "1/4", "values": "as above"}, {"step": "ZrCpCl* → Zr(Cp)* + Cl*", "times": "1/4", "values": "as above"}, {"step": "cyclo[CCHCHCHCH]* → cyclo[CCCHCHCH]* + H*", "times": "3/4", "rev-vdW-DF2": [-0.02, 0.97, 3.9, 5.4, 6.5], "r²SCAN+rVV10": [-0.03, 0.94, 4.2, 5.6, 6.7], "optB88-vdW": [0.04, 1.06, 2.9, 4.6, 5.8], "RPBE": [0.32, 1.26, 0.8, 2.8, 4.3], "bonds_at_the_saddle": "C–H 1.59 Å", "log10_prefactor": 14.0}, {"step": "ZrCl3* + Cl* → ZrCl4*", "times": "3/4", "rev-vdW-DF2": [-0.47, 0.5, 7.4, 8.4, 9.0], "r²SCAN+rVV10": [-0.55, 0.57, 6.6, 7.7, 8.5], "optB88-vdW": [-0.49, 0.46, 7.9, 8.7, 9.3], "RPBE": [-0.35, 0.46, 7.9, 8.7, 9.3], "bonds_at_the_saddle": "Zr–Cl 5.70 Å", "log10_prefactor": 12.8}, {"step": "ZrCl4* → ZrCl4(g)", "times": "3/4", "rev-vdW-DF2": [2.44, 2.44, -7.7, -3.3, -0.3], "r²SCAN+rVV10": [2.6, 2.6, -9.4, -4.8, -1.6], "optB88-vdW": [2.44, 2.44, -7.7, -3.3, -0.3], "RPBE": [1.11, 1.11, 6.5, 8.4, 9.7], "log10_prefactor": 18.1}, {"step": "2 H* → H2*", "times": "3/4", "values": "as above"}, {"step": "H2* → H2(g)", "times": "3/4", "values": "as above"}]}, "by_thermodynamics": {"about": "Each reactant's most favourable overall reaction by itself or with the film, whatever its rate, among the calculated solids and this network's gases, by rev-vdW-DF2's free energy at 300 °C.", "ZrCpCl3": {"reaction": "19/13 ZrAl3(s) + ZrCpCl3(g) → 11/13 Al4C3(s) + AlCl3(s) + 32/13 ZrC(s) + 5/2 H2(g)", "electronic energy, and free energy at 200, 300 and 400 °C with each gas at 1 bar, in eV": {"rev-vdW-DF2": [-2.57, -3.41, -3.46, -3.52], "r²SCAN+rVV10": [-2.83, -3.67, -3.71, -3.77], "optB88-vdW": [-3.34, -4.19, -4.23, -4.29], "RPBE": [0.41, -0.43, -0.48, -0.54]}, "agreement": "The functionals agree on the sign at 300 °C, where they differ by up to 3.75 eV, or 126% of its mean size."}, "Al(C2H5)3": {"reaction": "21/13 ZrAl3(s) + Al(C2H5)3(g) → 19/13 Al4C3(s) + 21/13 ZrC(s) + 15/2 H2(g)", "electronic energy, and free energy at 200, 300 and 400 °C with each gas at 1 bar, in eV": {"rev-vdW-DF2": [-0.18, -4.79, -5.42, -6.08], "r²SCAN+rVV10": [-0.14, -4.76, -5.39, -6.04], "optB88-vdW": [-0.89, -5.51, -6.14, -6.79], "RPBE": [2.31, -2.31, -2.94, -3.59]}, "agreement": "The functionals agree on the sign at 300 °C, where they differ by up to 3.20 eV, or 64% of its mean size."}}, "decomposition_in_the_gas": {"method": "Single points in Gaussian bases in our DFT code, on PBE0-D3(BJ) structures, for the single steps that a search with the learned potential OrbMol-v2 found likeliest. Saddles have transition-state theory's rates, and bonds that break without one a ceiling, from rejoining at every collision. The rates are for 10 Pa of the vapour in 100 Pa of N2, and are forward ones alone, so less is lost where the products rejoin. Surfaces, chains and routes of several steps aren't counted, and can be far faster. Against 5 measured rates of silanes' and aluminium alkyls' eliminations at high pressure, the rates were off by a mean factor of 18.1 in ωB97M-V, 19.8 in PBE0-D3(BJ) and 86.0 in r²SCAN-D4. As free-energy barriers, in ωB97M-V, 8 differences between them of over 0.2 eV (0.68 on average) were 29% off, and 100% had the right sign. So ωB97M-V missed our pass mark (tenfold, with differences under 50% off and 85% right in sign). No transition metal's rate was checked, nor the slowing at low pressure. These rates aren't in the simulation.", "ZrCpCl3": {"fastest_at_400_°C": "ZrCpCl3 → ZrCl3 + Cp", "log10 of a ceiling on the calculated channels' forward rate per second at 200, 300 and 400 °C": {"ωB97M-V": [-26.3, -18.4, -12.9], "PBE0-D3(BJ)": [-25.7, -17.9, -12.4], "r²SCAN-D4": [-24.3, -16.7, -11.4], "ωB97M(2)": [-27.6, -19.5, -13.8], "CCSD(T)": [-27.1, -19.1, -13.4]}}, "Al(C2H5)3": {"fastest_at_400_°C": "Al(C2H5)3 → AlH(C2H5)2 + C2H4", "log10 of the calculated channels' forward rate per second at 200, 300 and 400 °C": {"ωB97M-V": [-1.5, 1.0, 2.8], "PBE0-D3(BJ)": [-0.8, 1.6, 3.3], "r²SCAN-D4": [0.5, 2.6, 4.2], "ωB97M(2)": [-2.0, 0.6, 2.4], "CCSD(T)": [-1.8, 0.8, 2.6]}}}}, "simulated_growth": {"about": "Simulated every 25 °C. Growth is the metal's atoms a nm² in the last cycle, and counts from 0.15. It's unlimited, as in chemical vapour deposition, if it's over 30 or if a dose of the precursor by itself still deposits over a quarter as much after 200 to 1,900 s of it, on the shared steps, which lack any traps or routes that this cycle's add. That deposit may then still be changing, by tenfold or more. What one reactant deposits otherwise is named at about that share, and etching is a net loss of the metal. Such rates assume an endless supply of gas. Self-limited growth needn't be saturated, since the cycle may clear the residues that stop a reactant by itself. A window is where growth is self-limited, the metal's share of the deposit is within 9 at.% of the film's, the precursor doesn't go on depositing with its residues, and no foreign solid is named. One is named only if it's favoured at the end of every dose (in unlimited growth, of the precursor's), among the elements and the incomplete set of compounds, nearly all binary, that were calculated. The face also has to hold over one atom a nm² of each of its foreign elements, even if only in whole ligands, so a solid may be favoured within a window too. Of several, the one that gains most for each of its atoms is named, though another may be more stable. All four functionals put every checked deposition from a halide, a carbonyl or RuO4 too far uphill, by about half of its enthalpy's mean size, so a lack of growth, or etching, may be false even where they agree.", "doubt": "The precursor's carbon has no sink in the model's main runs, so any that stays shuts the face, and limits the growth by assumption. A lack of deposition by the precursor alone, or a window's upper end, is therefore no sign that it's stable. In the other limit, if its carbon can also become graphite with no barrier, which may be too easy, the precursor alone first goes on depositing at 450 °C in rev-vdW-DF2. Only bare C atoms and chains become graphite, so any other fragments can jam the face, and delay that by over 100 K.", "rev-vdW-DF2": {"outcomes": {"50 to 150 °C": "no growth of ZrAl3, with solid ZrC favoured", "175 to 300 °C": "no growth of ZrAl3, with solid C favoured", "325 °C": "no growth of ZrAl3, with solid C favoured; the co-reactant by itself, from the clean face, goes on depositing its own metal", "350 to 450 °C": "the cycles deposit an excess of the co-reactant's metal, with solid C favoured; the co-reactant by itself, from the clean face, goes on depositing its own metal", "475 to 650 °C": "the cycles deposit an excess of the co-reactant's metal, off the film's composition, with solid C favoured; the co-reactant by itself, from the clean face, goes on depositing its own metal"}, "°C": [100, 150, 200, 250, 300, 350, 400], "Zr in a cycle": [0, 0, 0, 0, 0, 0, 0.0056], "Al in a cycle": [0, 0, 0, 0, 0.086, 1.1, 6.2], "Zr from the precursor alone, with no sink for its carbon": [0, 0, 0, 0, 0, 0, 0], "Zr from the precursor alone, if its residues can form solids, and its carbon graphite, with no barrier": [0, 0, 0, 0, 0, 0.0063, 0.038], "atoms from Al(C2H5)3 alone, in one dose after a long exposure of the clean face": [0, 0, 0.007, 0, 0.099, 2.1, 26], "still_changing_in_the_last_cycle": "300 and 350 to 375 °C", "C left in broken ligands by its first dose": [0.019, 0.49, 2.1, 5.7, 9.6, 11, 12], "at_325_°C_where_the_cycles_give_no_growth": {"left_on_each_nm2": {"Al*": 10, "cyclo[CCCHCHCH]*": 1.9, "Al(C2H5)*": 1.2, "Zr(Cp)*": 0.95}, "most_limiting_step": "None was confirmed. Making C2H2* → C2H2(g) ten times faster both ways raises the growth a few cycles later from 1e-05 to 0.0011, the most of 38 tried that pile up no residue, but that gain fades. Over the last 20 of 200 more cycles the mean growth is 2.3e-05 with that haste, and 1.4e-05 without. No other step was followed so long."}}, "r²SCAN+rVV10": {"outcomes": {"50 to 200 °C": "no growth of ZrAl3, with solid ZrC favoured", "225 to 300 °C": "no growth of ZrAl3, with solid C favoured", "325 to 350 °C": "no growth of ZrAl3, with solid C favoured; the co-reactant by itself, from the clean face, goes on depositing its own metal", "375 to 475 °C": "the cycles deposit an excess of the co-reactant's metal, with solid C favoured; the co-reactant by itself, from the clean face, goes on depositing its own metal", "500 to 650 °C": "the cycles deposit an excess of the co-reactant's metal, off the film's composition, with solid C favoured; the co-reactant by itself, from the clean face, goes on depositing its own metal"}, "°C": [100, 150, 200, 250, 300, 350, 400], "Zr in a cycle": [0, 0, 0, 0, 0, 0, 0], "Al in a cycle": [0, 0, 0, 0, 0.034, 0.48, 3.1], "Zr from the precursor alone, with no sink for its carbon": [0, 0, 0, 0, 0, 0, 0], "Zr from the precursor alone, if its residues can form solids, and its carbon graphite, with no barrier": [0, 0, 0, 0, 0.014, 0, 0.0064], "atoms from Al(C2H5)3 alone, in one dose after a long exposure of the clean face": [0, 0, 0, 0, 0.11, 1.3, 14], "still_changing_in_the_last_cycle": "200 and 325 to 425 °C", "C left in broken ligands by its first dose": [0, 0.11, 0.99, 2.4, 4.3, 8.9, 11], "at_350_°C_where_the_cycles_give_no_growth": {"left_on_each_nm2": {"Al*": 6.6, "Zr(Cp)*": 1.8, "Al(C2H5)*": 1.7, "cyclo[CCCHCHCH]*": 0.93}, "most_limiting_step": "None was confirmed. Making C2H2* → C2H2(g) ten times faster both ways raises the growth a few cycles later from 6e-06 to 4.7e-05, the most of 3 tried that pile up no residue, but that gain fades. Over the last 20 of 200 more cycles the mean growth is 4.9e-06 with that haste, and 2.7e-06 without. No other step was followed so long."}}, "optB88-vdW": {"outcomes": {"50 to 150 °C": "no growth of ZrAl3, with solid ZrC favoured", "175 to 275 °C": "no growth of ZrAl3, with solid C favoured", "300 to 375 °C": "no growth of ZrAl3, with solid C favoured; the co-reactant by itself, from the clean face, goes on depositing its own metal", "400 to 450 °C": "the cycles deposit an excess of the co-reactant's metal, with solid C favoured; the co-reactant by itself, from the clean face, goes on depositing its own metal", "475 to 650 °C": "the cycles deposit an excess of the co-reactant's metal, off the film's composition, with solid C favoured; the co-reactant by itself, from the clean face, goes on depositing its own metal"}, "°C": [100, 150, 200, 250, 300, 350, 400], "Zr in a cycle": [0, 0, 0, 0, 0, 0, 0.0074], "Al in a cycle": [0, 0, 0, 0, 0.019, 0.35, 2.5], "Zr from the precursor alone, with no sink for its carbon": [0, 0, 0, 0, 0, 0, 0], "Zr from the precursor alone, if its residues can form solids, and its carbon graphite, with no barrier": [0, 0, 0, 0, 0, 0, 0.034], "atoms from Al(C2H5)3 alone, in one dose after a long exposure of the clean face": [0, 0, 0, 0, 0.19, 3.8, 43], "still_changing_in_the_last_cycle": "300 to 325 °C", "C left in broken ligands by its first dose": [0.0056, 0.2, 1.1, 4.4, 8.4, 9.5, 9.3], "at_375_°C_where_the_cycles_give_no_growth": {"left_on_each_nm2": {"Al*": 13, "Zr(Cp)*": 2.1, "Zr(cyclo[CCHCHCHCH])*": 0.86, "Al(C2H5)*": 0.53}, "most_limiting_step": "Zr(cyclo[CCHCHCHCH])* → Zr* + cyclo[CCHCHCHCH]*, in the dose and purge of Al(C2H5)3. Its barrier on the bare face is 2.25 eV. Made ten times faster both ways, it raises the growth a few cycles later from 0.0014 to 0.013, the most of 1 tried that pile up no residue. Over the last 20 of 200 more cycles the mean growth is 0.013 with that haste, and 0.0015 without. It makes a bare adatom, which real growth may not need."}}, "RPBE": {"outcomes": {"50 to 150 °C": "no growth of ZrAl3, with solid ZrC favoured", "175 to 225 °C": "no growth of ZrAl3, with solid C favoured", "250 to 400 °C": "no growth of ZrAl3, with solid C favoured; the co-reactant by itself, from the clean face, goes on depositing its own metal", "425 to 500 °C": "the cycles deposit an excess of the co-reactant's metal, with solid C favoured; the co-reactant by itself, from the clean face, goes on depositing its own metal", "525 °C": "growth, off the film's composition, with solid C favoured; the co-reactant by itself, from the clean face, goes on depositing its own metal", "550 to 650 °C": "growth, off the film's composition; the co-reactant by itself, from the clean face, goes on depositing its own metal"}, "°C": [100, 150, 200, 250, 300, 350, 400], "Zr in a cycle": [0, 0, 0, 0, 0, 0, 0], "Al in a cycle": [0, 0, 0, 0.061, 0.027, 0.18, 0.94], "Zr from the precursor alone, with no sink for its carbon": [0, 0, 0, 0, 0, 0, 0.0052], "Zr from the precursor alone, if its residues can form solids, and its carbon graphite, with no barrier": [0, 0, 0, 0, 0, 0, 0.0059], "atoms from Al(C2H5)3 alone, in one dose after a long exposure of the clean face": [0, 0, 0, 0.62, 3.5, 6.6, 8.3], "still_changing_in_the_last_cycle": "250 to 400 and 450 °C", "where_the_film_loses_almost_only_Al,_which_can't_last": "50 to 75 °C", "C left in broken ligands by its first dose": [0, 0, 0, 0, 0, 0.028, 0.19], "at_400_°C_where_the_cycles_give_no_growth": {"left_on_each_nm2": {"Al*": 12, "Zr(Cp)*": 2.0, "Zr(cyclo[CCHCHCHCH])*": 0.13, "C*": 0.09}, "most_limiting_step": "Zr(cyclo[CCHCHCHCH])* → Zr* + cyclo[CCHCHCHCH]*, in the dose and purge of ZrCpCl3. Its barrier on the bare face is 2.30 eV. Made ten times faster both ways, it raises the growth a few cycles later from 0.00045 to 0.0038, the most of 2 tried that pile up no residue. Over the last 20 of 200 more cycles the mean growth is 0.0037 with that haste, and 0.00046 without. It makes a bare adatom, which real growth may not need."}}, "rev-vdW-DF2, if every adsorbate crowds every other": {"50 to 150 °C": "no growth of ZrAl3, with solid ZrC favoured", "175 to 225 °C": "no growth of ZrAl3, with solid C favoured", "250 to 450 °C": "no growth of ZrAl3, with solid C favoured; the co-reactant by itself, from the clean face, goes on depositing its own metal", "475 °C": "the cycles deposit an excess of the co-reactant's metal, with solid C favoured; the co-reactant by itself, from the clean face, goes on depositing its own metal", "500 °C": "the cycles deposit an excess of the co-reactant's metal, off the film's composition, with solid C favoured; the co-reactant by itself, from the clean face, goes on depositing its own metal; the precursor by itself deposits more if its residues can form ZrC", "525 to 550 °C": "the cycles deposit an excess of the co-reactant's metal, off the film's composition, with solid C favoured; the co-reactant by itself, from the clean face, goes on depositing its own metal", "575 °C": "the cycles deposit an excess of the co-reactant's metal, off the film's composition, with solid C favoured; the co-reactant by itself, from the clean face, goes on depositing its own metal; the precursor by itself deposits more if its residues can form ZrC", "600 to 650 °C": "the cycles deposit an excess of the co-reactant's metal, off the film's composition, with solid C favoured; a dose converts or removes nearly all of the main solid within reach, so the amounts may depend on that assumed depth; the co-reactant by itself, from the clean face, goes on depositing its own metal; the precursor by itself deposits more if its residues can form ZrC"}, "rev-vdW-DF2, if a metal atom can join or leave the film with one halogen, as at a kink": {"50 to 150 °C": "no growth of ZrAl3, with solid ZrC favoured", "175 to 300 °C": "no growth of ZrAl3, with solid C favoured", "325 °C": "no growth of ZrAl3, with solid C favoured; the co-reactant by itself, from the clean face, goes on depositing its own metal", "350 to 450 °C": "the cycles deposit an excess of the co-reactant's metal, with solid C favoured; the co-reactant by itself, from the clean face, goes on depositing its own metal", "475 to 650 °C": "the cycles deposit an excess of the co-reactant's metal, off the film's composition, with solid C favoured; the co-reactant by itself, from the clean face, goes on depositing its own metal"}}, "one_simulated_cycle": {"about": "Cycle 100 of rev-vdW-DF2's simulation at 400 °C, on each nm². Only the largest amounts are given.", "doses": [{"dose": "ZrCpCl3", "gases_given_off_less_taken_up": {"C2H2(g)": 0.23, "H2(g)": 0.17, "C2H4(g)": 0.085, "Al(C2H5)3(g)": 0.015, "Al(C2H5)2Cl(g)": 0.012, "ZrCpCl3(g)": -0.0061, "AlCl(g)": 0.0059}, "left_after_its_purge": {"Al*": 10, "Zr(cyclo[CCHCHCHCH])*": 2.1, "Zr(Cp)*": 0.78, "Al(C2H5)*": 0.21, "C*": 0.18}, "change_in_solids": {"Al(s)": 0.16}}, {"dose": "Al(C2H5)3", "gases_given_off_less_taken_up": {"H2(g)": 14, "C2H4(g)": 14, "Al(C2H5)3(g)": -6.2, "C2H2(g)": 4.5, "C2H6(g)": 0.13, "AlCp(g)": 0.026, "Al(C2H5)2Cp(g)": 0.021}, "left_after_its_purge": {"Al*": 10, "Zr(cyclo[CCHCHCHCH])*": 1.8, "Zr(Cp)*": 1.1, "Al(C2H5)*": 0.39, "C*": 0.16, "cyclo[CCCHCHCH]*": 0.065}, "change_in_solids": {"Al(s)": 6.0}}]}, "simulated_window_up_to_400_°C": {"rev-vdW-DF2": "none", "r²SCAN+rVV10": "none", "optB88-vdW": "none", "RPBE": "none", "agreement": "No functional has one.", "rev-vdW-DF2, if every adsorbate crowds every other": "none", "rev-vdW-DF2, if a metal atom can join or leave the film with one halogen, as at a kink": "none"}}